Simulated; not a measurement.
{"material": "amorphous Al₂Si₂O₇ on monolayer MoS₂", "family": "amorphous insulators on monolayer channels", "design": {"channel": "MoS2", "host": "Al", "guest": "Si", "share": 0.5, "nitrogen": 0}, "what": "one cell of amorphous Al₂Si₂O₇", "formula": "Al22O77Si22", "method": "Quenched from the melt with the learned potential PET-MAD, which also gave the vibrations, and relaxed with its cell in r²SCAN (our DFT code). The gap with vibrations is from one snapshot, so its difference from the gap at rest is noisy. A gap is at Γ. It passes over one filled level for every 20 anions, and up to as many empty ones that are spread over fewer than ten atoms. The optical permittivity is from r²SCAN in VASP.", "check_against_measurements": {"summary": "This method failed its check, against 20 barriers for holes by photoemission on MoS₂ and WS₂ of one or more layers. A change of insulator was 1.31 eV off (root mean square), where 0.5 was allowed and predicting no change gives 1.28. The values were 1.0 eV off, and the worst, one each of TiO₂ and ZnO, 2.5 eV. Three changes of channel on silica were 0.95 eV off, against 0.57. Six conduction edges by internal photoemission were from 0.4 eV too low to 1.4 eV too high. These figures are from before hydrogen was tethered to the anions in the melt. The channel's gap, which the barrier for electrons subtracts, is unchecked, as are the density, the permittivity and the bonds.", "properties": {}}, "caveats": ["By our own rule, a cell is partly crystallised if its cations' strongest Bragg peak is over half a perfect crystal's. Glassy ones have 0.15 to 0.4 of it, and some lie between.", "The hybrid's gaps of these glasses can miss those of real films by about 2 eV either way. Silica's is 9.9 eV against a measured 8.9 (Afanas'ev and Stesmans, 2000)."], "quench_ps": 13.8, "partly_crystallised": false, "density_g_cm3": 2.507, "optical_permittivity_zz": 2.336, "gap_ev": {"r2scan": 5.024, "hse06": 6.137, "dielectric_dependent_pbe0": 8.743, "dielectric_dependent_pbe0_with_vibrations": 8.454}, "cations": {"Al": {"anions_around": 4.318, "median_bond_angstrom": 1.792}, "Si": {"anions_around": 4.045, "median_bond_angstrom": 1.622}}, "largest_force_left_ev_angstrom": 0.033, "structure_from_learned_potential": {"lattice_angstrom": [[11.803, 0.0, 0.0], [0.0, 11.803, 0.0], [0.0, 0.0, 11.803]], "sites_fractional": [["O", 0.1156, 0.4632, 0.6664], ["O", 0.3762, 0.6022, 0.2198], ["O", 0.5454, 0.4663, 0.1972], ["O", 0.4542, 0.8989, 0.8343], ["O", 0.0601, 0.8923, 0.0791], ["O", 0.3458, 0.4019, 0.1213], ["O", 0.2331, 0.993, 0.4362], ["Si", 0.1996, 0.8617, 0.389], ["O", 0.643, 0.6414, 0.0984], ["O", 0.2216, 0.0183, 0.9764], ["O", 0.8066, 0.6466, 0.3369], ["O", 0.6249, 0.1025, 0.1844], ["O", 0.5128, 0.5118, 0.8629], ["O", 0.5805, 0.1395, 0.4216], ["Al", 0.4466, 0.8806, 0.3112], ["O", 0.3755, 0.4086, 0.3372], ["Si", 0.5241, 0.0543, 0.5052], ["Al", 0.6633, 0.1804, 0.3072], ["O", 0.0161, 0.7072, 0.6796], ["Si", 0.207, 0.688, 0.9467], ["O", 0.019, 0.0751, 0.3404], ["Si", 0.8625, 0.5966, 0.2185], ["Si", 0.3736, 0.2862, 0.0543], ["Al", 0.8873, 0.6182, 0.6919], ["Si", 0.6512, 0.5078, 0.1193], ["O", 0.7393, 0.0748, 0.8061], ["Al", 0.6745, 0.4285, 0.4037], ["O", 0.1567, 0.6495, 0.2907], ["O", 0.4981, 0.9256, 0.4466], ["Al", 0.9044, 0.9083, 0.5712], ["Al", 0.9725, 0.7829, 0.8271], ["Al", 0.7519, 0.0505, 0.6524], ["O", 0.1493, 0.4315, 0.3429], ["O", 0.0345, 0.5904, 0.4622], ["Si", 0.0074, 0.4004, 0.7228], ["O", 0.2588, 0.8061, 0.8736], ["Al", 0.3842, 0.5518, 0.812], ["O", 0.4643, 0.7185, 0.4985], ["O", 0.6689, 0.7596, 0.4587], ["O", 0.41, 0.0891, 0.567], ["Si", 0.0798, 0.0105, 0.7246], ["O", 0.8636, 0.2407, 0.4422], ["Al", 0.0356, 0.9713, 0.2121], ["O", 0.7429, 0.4015, 0.5292], ["O", 0.7609, 0.2078, 0.648], ["Al", 0.1647, 0.1094, 0.3339], ["O", 0.4322, 0.1905, 0.1345], ["O", 0.5033, 0.8107, 0.0382], ["O", 0.0481, 0.1625, 0.9901], ["Si", 0.5342, 0.9037, 0.946], ["Al", 0.2902, 0.0088, 0.5867], ["O", 0.2684, 0.5799, 0.9011], ["Al", 0.1451, 0.8963, 0.9554], ["Al", 0.2664, 0.6952, 0.2106], ["O", 0.6709, 0.322, 0.3107], ["O", 0.1501, 0.0832, 0.1793], ["O", 0.888, 0.6963, 0.1297], ["O", 0.4563, 0.3142, 0.9506], ["Si", 0.502, 0.0738, 0.1302], ["O", 0.5936, 0.5524, 0.403], ["O", 0.2342, 0.7309, 0.0722], ["Al", 0.3378, 0.7196, 0.5808], ["Si", 0.5612, 0.6809, 0.4043], ["O", 0.8642, 0.2481, 0.8848], ["O", 0.3848, 0.6905, 0.7335], ["O", 0.6173, 0.9961, 0.5944], ["O", 0.206, 0.0521, 0.6964], ["Si", 0.1709, 0.1252, 0.0428], ["Al", 0.5833, 0.844, 0.5596], ["O", 0.7796, 0.0512, 0.0473], ["O", 0.6335, 0.3166, 0.821], ["O", 0.8896, 0.9346, 0.1875], ["O", 0.7733, 0.4972, 0.1841], ["O", 0.3093, 0.817, 0.3106], ["Si", 0.4112, 0.472, 0.2192], ["O", 0.2649, 0.3763, 0.5238], ["O", 0.8934, 0.8078, 0.468], ["Al", 0.7211, 0.8057, 0.7686], ["O", 0.2438, 0.6012, 0.58], ["Si", 0.5637, 0.3934, 0.9079], ["O", 0.8095, 0.6275, 0.5688], ["O", 0.3353, 0.8668, 0.6476], ["Si", 0.8269, 0.2981, 0.5589], ["O", 0.4408, 0.9827, 0.2111], ["O", 0.8092, 0.9054, 0.6899], ["O", 0.0004, 0.1093, 0.7763], ["Si", 0.2449, 0.4644, 0.624], ["O", 0.9206, 0.4961, 0.7616], ["Si", 0.7595, 0.003, 0.1743], ["O", 0.0367, 0.9512, 0.6103], ["O", 0.9427, 0.3273, 0.6264], ["Al", 0.7447, 0.2273, 0.8039], ["O", 0.5236, 0.0287, 0.0013], ["Si", 0.2568, 0.3602, 0.3882], ["O", 0.2371, 0.2282, 0.363], ["O", 0.5327, 0.7551, 0.2875], ["O", 0.0695, 0.908, 0.8206], ["O", 0.0604, 0.3196, 0.8209], ["O", 0.074, 0.7204, 0.9243], ["O", 0.1985, 0.7813, 0.5021], ["O", 0.8353, 0.7125, 0.7959], ["O", 0.6829, 0.8877, 0.176], ["Al", 0.9219, 0.829, 0.0785], ["Al", 0.5998, 0.7701, 0.1429], ["Si", 0.9929, 0.2109, 0.8724], ["Al", 0.7803, 0.9838, 0.9199], ["O", 0.6649, 0.8818, 0.8935], ["Al", 0.8874, 0.1047, 0.4015], ["O", 0.9745, 0.5277, 0.2542], ["O", 0.0963, 0.8744, 0.3075], ["Si", 0.3611, 0.8199, 0.7795], ["O", 0.3418, 0.4536, 0.7141], ["O", 0.7855, 0.0842, 0.2922], ["O", 0.8381, 0.0317, 0.5224], ["Si", 0.0795, 0.5497, 0.3385], ["Al", 0.1033, 0.67, 0.5618], ["O", 0.6502, 0.426, 0.0108], ["O", 0.8845, 0.8699, 0.9355], ["Si", 0.8071, 0.705, 0.4592], ["O", 0.2509, 0.2333, 0.0252], ["O", 0.607, 0.7783, 0.685]]}, "structure_after_r2scan": {"lattice_angstrom": [[11.94, -0.01, 0.1], [-0.01, 11.9, 0.326], [0.1, 0.326, 11.402]], "sites_fractional": [["O", 0.1113, 0.482, 0.6658], ["O", 0.3616, 0.6025, 0.2038], ["O", 0.5346, 0.477, 0.1945], ["O", 0.4525, 0.8961, 0.8296], ["O", 0.0547, 0.8949, 0.0831], ["O", 0.3465, 0.3967, 0.1177], ["O", 0.2325, 0.9883, 0.4343], ["Si", 0.1961, 0.8579, 0.3961], ["O", 0.648, 0.6495, 0.0892], ["O", 0.2295, 0.0149, 0.9746], ["O", 0.8094, 0.6555, 0.3467], ["O", 0.6257, 0.0963, 0.174], ["O", 0.5171, 0.5145, 0.8597], ["O", 0.5774, 0.1355, 0.4089], ["Al", 0.4435, 0.8714, 0.3143], ["O", 0.3622, 0.4116, 0.3401], ["Si", 0.5222, 0.0503, 0.4999], ["Al", 0.6607, 0.181, 0.2918], ["O", 0.0157, 0.7003, 0.6909], ["Si", 0.2055, 0.6878, 0.9486], ["O", 0.0197, 0.0723, 0.3372], ["Si", 0.8584, 0.6014, 0.2299], ["Si", 0.3799, 0.2842, 0.0532], ["Al", 0.8856, 0.6166, 0.7081], ["Si", 0.6451, 0.5174, 0.1199], ["O", 0.7356, 0.0847, 0.8007], ["Al", 0.6898, 0.4386, 0.3641], ["O", 0.1448, 0.6449, 0.2767], ["O", 0.4981, 0.9206, 0.4484], ["Al", 0.9003, 0.9142, 0.5748], ["Al", 0.975, 0.7774, 0.8367], ["Al", 0.7482, 0.0588, 0.6463], ["O", 0.1404, 0.4312, 0.3563], ["O", 0.0315, 0.5939, 0.4673], ["Si", 0.0054, 0.403, 0.7177], ["O", 0.2552, 0.8019, 0.8628], ["Al", 0.383, 0.5485, 0.8232], ["O", 0.4622, 0.7103, 0.499], ["O", 0.6646, 0.7566, 0.4629], ["O", 0.4093, 0.0866, 0.5613], ["Si", 0.0808, 0.0023, 0.7275], ["O", 0.884, 0.2471, 0.426], ["Al", 0.034, 0.9698, 0.2169], ["O", 0.763, 0.4127, 0.4923], ["O", 0.7676, 0.2194, 0.6336], ["Al", 0.1645, 0.1081, 0.3337], ["O", 0.4343, 0.1869, 0.14], ["O", 0.5001, 0.8149, 0.0433], ["O", 0.0588, 0.1604, 0.9871], ["Si", 0.5314, 0.9077, 0.9428], ["Al", 0.2922, 0.0053, 0.5841], ["O", 0.2778, 0.5814, 0.9257], ["Al", 0.1567, 0.8908, 0.9699], ["Al", 0.2596, 0.7016, 0.2094], ["O", 0.6663, 0.32, 0.2933], ["O", 0.1594, 0.0789, 0.1792], ["O", 0.8842, 0.697, 0.13], ["O", 0.4722, 0.3152, 0.9528], ["Si", 0.5014, 0.0708, 0.1264], ["O", 0.5976, 0.5507, 0.3991], ["O", 0.2285, 0.7571, 0.0668], ["Al", 0.3357, 0.7155, 0.579], ["Si", 0.5621, 0.6755, 0.4087], ["O", 0.8733, 0.2453, 0.8754], ["O", 0.3829, 0.6858, 0.7353], ["O", 0.6172, 0.996, 0.5924], ["O", 0.2058, 0.0428, 0.6951], ["Si", 0.1814, 0.1223, 0.0373], ["Al", 0.5858, 0.8435, 0.5637], ["O", 0.7864, 0.0528, 0.0389], ["O", 0.6505, 0.3301, 0.8195], ["O", 0.8875, 0.9355, 0.1956], ["O", 0.7538, 0.5078, 0.2142], ["O", 0.3045, 0.8117, 0.3145], ["Si", 0.4002, 0.4744, 0.2148], ["O", 0.2591, 0.3664, 0.5397], ["O", 0.88, 0.8158, 0.4757], ["Al", 0.7228, 0.8036, 0.7776], ["O", 0.2538, 0.5917, 0.5745], ["Si", 0.5758, 0.3993, 0.9074], ["O", 0.8044, 0.6284, 0.5858], ["O", 0.342, 0.8641, 0.6384], ["Si", 0.8383, 0.3091, 0.5375], ["O", 0.44, 0.9776, 0.211], ["O", 0.8049, 0.9118, 0.698], ["O", 0.0035, 0.1026, 0.7747], ["Si", 0.2446, 0.4604, 0.6333], ["O", 0.9177, 0.4874, 0.7712], ["Si", 0.7603, 0.0044, 0.1717], ["O", 0.0326, 0.9479, 0.6133], ["O", 0.948, 0.3423, 0.6114], ["Al", 0.7532, 0.2346, 0.7948], ["O", 0.5175, 0.0323, 0.9919], ["Si", 0.2472, 0.3575, 0.3983], ["O", 0.2264, 0.228, 0.3713], ["O", 0.531, 0.7516, 0.2863], ["O", 0.0726, 0.9008, 0.8321], ["O", 0.0683, 0.3127, 0.8054], ["O", 0.0727, 0.7019, 0.9302], ["O", 0.1957, 0.7734, 0.5135], ["O", 0.8358, 0.7109, 0.8099], ["O", 0.687, 0.8871, 0.1739], ["Al", 0.9172, 0.8348, 0.0851], ["Al", 0.6033, 0.7735, 0.142], ["Si", 0.9999, 0.205, 0.8653], ["Al", 0.7811, 0.9846, 0.912], ["O", 0.6628, 0.8869, 0.8956], ["Al", 0.8887, 0.1114, 0.3912], ["O", 0.9631, 0.5225, 0.2637], ["O", 0.092, 0.8689, 0.3162], ["Si", 0.3639, 0.8157, 0.7753], ["O", 0.328, 0.4478, 0.7378], ["O", 0.7855, 0.0911, 0.2838], ["O", 0.8379, 0.039, 0.5196], ["Si", 0.0715, 0.5484, 0.3427], ["Al", 0.105, 0.6489, 0.5781], ["O", 0.6584, 0.4357, 0.0137], ["O", 0.8811, 0.8701, 0.9367], ["Si", 0.8015, 0.709, 0.4713], ["O", 0.263, 0.2294, 0.0144], ["O", 0.6099, 0.7755, 0.6944]]}, "run_times": ["r²SCAN and HSE06 on the channel in our DFT code, 2 runs (3 to 12 atoms): 8 to 30 s each on 16 vCPUs (AMD EPYC, Intel Xeon).", "melt, quench and vibrations of the glass with PET-MAD, 6 runs (121 atoms): 1,973 to 2,787 s each on 4 vCPUs (AMD EPYC).", "r²SCAN relaxation of the glass in our DFT code, 6 runs (121 atoms): 88 to 274 s each on 16 vCPUs (AMD EPYC).", "levels of the glass in our DFT code, once with HSE06 and twice with dielectric-dependent PBE0, 6 runs (121 atoms): 221 to 248 s each on 16 vCPUs (AMD EPYC).", "melt and quench of the film with PET-MAD, 16 runs (144 atoms): 880 to 1,830 s each on 4 vCPUs (AMD EPYC, Intel Xeon).", "relaxation of the sheet on the film with PET-MAD and D3, 16 runs (180 atoms): 346 to 1,349 s each on 4 vCPUs (AMD EPYC, Intel Xeon).", "r²SCAN+rVV10 relaxation of the stack in our DFT code, 16 runs (180 atoms): 44 to 125 s each on 16 vCPUs (AMD EPYC, Intel Xeon)."]}